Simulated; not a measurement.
{"formula": "Sr2Tc2Ge2N", "space_group": "C2/m", "property": "relaxed structure and formation energy", "method": {"name": "r²SCAN", "program": "dft", "known_error": "On alloys and other crystals with few anions or none in our tests, it missed measured formation enthalpies by 0.05 eV per atom and volumes by 1.5% on average. Its competing phases and elements may have used any of our builds. Put on one zero, their energies agreed within 0.13 meV per atom in nine of ten, but about one magnetic run in fifty ended in another state."}, "notes": ["A learned potential took the relaxation's first steps, and DFT finished it. No distortion of lower symmetry was looked for, except any that an order of spins or orbitals brings, so the crystal may be unstable against one.", "The hull is built from a list of measured and predicted phases of these elements, in the same method. Most of those were relaxed by a learned potential and then loosely by DFT, which in a few left the potential's cell as it was.", "In our tests the cohesive energies of 22 transition metals missed by 0.4 eV per atom on average, and a compound carries its elements' errors in proportion.", "The density takes Tc's mass number as 98.", "The states at the Fermi level are averaged over about 0.1 eV.", "The formation energy is relative to fcc Sr (ferromagnetic in r²SCAN, unlike the real metal; the moments lower that metal by about 8 meV per Sr atom), hcp Tc, diamond Ge and N₂ molecules.", "Our list of phases has no other structure of this formula, so none was compared.", "Technetium has no stable isotope, so this crystal is radioactive."], "values": {"formation_energy_eV_per_atom": -0.617, "energy_above_hull_meV_per_atom": 0, "cohesive_energy_eV_per_atom": 4.71, "band_gap_eV": 0.0, "states_at_fermi_level_per_eV_per_atom": 0.44, "unenhanced_sommerfeld_coefficient_mJ_per_K2_per_mol_of_atoms": 1.03, "density_g_per_cm3": 6.2, "volume_Å3_per_atom": 20.3, "magnetic_order": "none", "dimensions_of_bonding": 3, "is_polar": false, "nearest_neighbours_Å": {"Tc–N": 1.89, "Tc–Ge": 2.48, "Sr–N": 2.83}, "neighbours": {"Sr": "2 N at 2.83 Å (90° apart), 5 Ge (1 at 3.12, 2 at 3.28 and 2 at 3.32 Å) and 4 Tc (2 at 3.31 and 2 at 3.48 Å)", "Tc": "1 N at 1.89 Å, 3 Ge (2 at 2.48 and 1 at 2.49 Å), 2 Tc at 2.96 Å and 4 Sr (2 at 3.31 and 2 at 3.48 Å)", "Ge": "3 Tc (2 at 2.48 and 1 at 2.49 Å) and 5 Sr (1 at 3.12, 2 at 3.28 and 2 at 3.32 Å)", "N": "2 Tc at 1.89 Å (180° apart) and 4 Sr at 2.83 Å [NTc₂Sr₄ octahedron, uneven bonds, angles 87 to 93°]"}, "shortest_distances_of_other_pairs_Å": {"Ge–Ge": 3.54, "Sr–Sr": 3.87}, "lowest_mixture_of_other_formulas": [{"formula": "SrTc4Ge2", "space_group": "Cmmm", "share_of_atoms": 0.429, "formation_energy_eV_per_atom": -0.298, "structure_is_from": "Alexandria"}, {"formula": "Sr5Tc2N7", "space_group": "P-1", "share_of_atoms": 0.286, "formation_energy_eV_per_atom": -0.889, "structure_is_by_analogy": true}, {"formula": "SrGe", "space_group": "Cmcm", "share_of_atoms": 0.163, "formation_energy_eV_per_atom": -0.721, "structure_is_from": "the Materials Project"}, {"formula": "SrGe2", "space_group": "P-3m1", "share_of_atoms": 0.122, "formation_energy_eV_per_atom": -0.572, "structure_is_from": "the Materials Project"}], "energy_above_that_mixture_meV_per_atom": -47}, "structure": {"cell": {"a": 11.408, "b": 4.014, "c": 7.49, "beta": 124.05}, "sites": [["Sr", "4i", 0.4382, 0, 0.6932], ["Tc", "4i", 0.1856, 0, 0.0658], ["Ge", "4i", 0.1775, 0, 0.7271], ["N", "2a", 0, 0, 0]], "relaxed_in": "r²SCAN", "before_relaxation": {"source": "a guess, made by putting other elements into another crystal's structure, and relaxing or resizing it with learned potentials", "space_group": "C2/m", "cell": {"a": 11.329, "b": 4.125, "c": 7.45, "beta": 126.27}, "sites": [["Sr", "4i", 0.4352, 0, 0.6934], ["Tc", "4i", 0.189, 0, 0.0681], ["Ge", "4i", 0.173, 0, 0.722], ["N", "2a", 0, 0, 0]]}}, "notes_on_the_results": {"notes": ["The relaxed crystal is itself among the listed phases, one built by analogy with a form of Sr₂Fe₂Ge₂N.", "No lower state came from starting with parallel or opposed spins."]}, "run_times": {"relaxation_and_ground_state": ["The learned potential PET-MAD, first guess at the structure, which DFT may not use (7 atoms): 14 s on 4 vCPUs (AMD EPYC).", "r²SCAN single point, 7 runs (7 atoms): from 12 s (240 k-points, light settings) to 27 s (240 k-points, spin-polarised, light settings) on 4 vCPUs (Intel Xeon), summing to 1.9 min.", "r²SCAN single point, 5 runs: from 5 s to 19 s (both of those: 14 atoms, 120 k-points, spin-polarised, light settings) on 16 vCPUs, summing to 56 s.", "r²SCAN relaxation (7 atoms, 288 k-points, 8 steps): 17 s on 16 vCPUs (Intel Xeon).", "r²SCAN single point with band energies (7 atoms, 320 k-points, bands at 418 k-points): 15 s on 16 vCPUs (Intel Xeon).", "Together these used 32 vCPU-minutes."]}}